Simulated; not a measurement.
{"formula": "OsOF5", "space_group": "Pna2_1", "property": "Mössbauer parameters", "of": {"nucleus": "189Os"}, "method": {"name": "r²SCAN+rVV10", "program": "dft", "known_error": "These runs use the DFT code's usual PAW data, as the ground state did."}, "notes": ["The parameters are for atoms at rest. Velocities are for the γ ray of 36.2 keV. The coupling is eQVzz, for the ground level's tabulated quadrupole moment Q of +860 mb (Stone, IAEA, INDC(NDS)-0833, 2021).", "The hyperfine field rests on the calculated magnetic order, leaves out its orbital and dipolar parts, which can be as large, and isn't given as a value. It has hardly been tested at this nucleus, and may be several times off.", "The isomer shift is against a source of ¹⁸⁹Ir, from the density at the nucleus by a straight line that is fitted to the measured shifts of 5 sites. So few sites, none of them in an alloy, make the known error itself unsure, and three of them are complex ions, which we calculated in salts of our own choice. We haven't compared this nucleus's calculated couplings with measured ones.", "Spin–orbit coupling is left out, which can move the gradients at and beside Os. In our tests it moved some heavy elements' by next to nothing, and Bi's in Bi₂Se₃ by over half.", "The gradients are those of the magnetic state, whose order, uneven filling of the orbitals or slight distortion can give a site a gradient or an asymmetry that the structure's symmetry forbids.", "The gradient at Os depends on how its open d shell is filled, which spin–orbit coupling, left out here, can change. In our tests on four salts of Fe with nearly degenerate d orbitals, the splittings were mostly 1.6 to 3 times too large.", "The remaining notes are on the crystal's structure and ground state.", "Without a U, the gap in r²SCAN+rVV10 of a compound with moments on an open d shell can be several times too narrow.", "With spin–orbit coupling a gap in r²SCAN+rVV10 is usually too narrow, so it needn't be nearer the real one than the gap without.", "The magnetic orders were compared without spin–orbit coupling, which is strong on Os, and can change which is lowest.", "r²SCAN+rVV10 can choose the wrong magnetic order, or give one to a crystal that really has none."], "caution": "The crystal's structure or ground state is in some doubt; see the notes after the results.", "values": {"sites": {"Os": {"isomer_shift_mm_per_s": -1.78, "quadrupole_coupling_mm_per_s": -4.55, "Vzz_1e21_V_per_m2": -6.39, "asymmetry": 0.03, "Vzz_axis": "towards a neighbouring O", "contact_hyperfine_field_T": null}}}, "structure": {"cell": {"a": 9.044, "b": 4.834, "c": 8.332}, "sites": [["Os", "4a", 0.1305, 0.0751, 0], ["O", "4a", 0.2357, 0.9343, 0.1418], ["F", "4a", -0.0001, 0.7818, 0.9858], ["F", "4a", 0.0022, 0.2524, 0.139], ["F", "4a", 0.013, 0.2317, 0.838], ["F", "4a", 0.2377, 0.4009, 0.9847], ["F", "4a", 0.2385, 0.9317, 0.8303]], "relaxed_in": "r²SCAN+rVV10", "starting_structure": "a measured one from the Crystallography Open Database"}, "ground_state": {"method": "r²SCAN+rVV10", "program": "dft", "energy_above_hull_meV_per_atom": 0, "magnetic_order": "ferromagnetic", "kind_of_order_is_decided_in_this_method": false}, "notes_on_the_results": {"notes": ["At Os the calculation gives a contact hyperfine field of −47.1 T, counted as positive along the crystal's net spin moment.", "By Löwdin's projections in the DFT code, Os's d orbitals hold 5.18 electrons, and dxy + dx²−y² − (dxz + dyz)/2 − dz² is +0.29, with z along the axis of Vzz. These counts move charge from anions to cations, so they compare only between sites with like neighbours, and to about 0.03 electron. A positive imbalance makes Vzz more positive, but uneven p orbitals, which aren't counted, often outweigh it.", "The remaining notes are on the crystal's structure and ground state.", "Its volume ends 6% smaller than in the measured structure from which it began. The calculation leaves out thermal and zero-point expansion.", "The magnetic order is undecided, since the lowest states are too close to rank with confidence.", "The gap depends on the order: in r²SCAN+rVV10 and on the same k-points, another state, with opposed spins and no net moment, has a gap that is 0.06 eV wider."]}, "run_times": {"this_property": ["r²SCAN+rVV10 single point with electric field gradients (28 atoms, 108 k-points, spin-polarised): 2.0 min on 4 vCPUs (Intel Xeon).", "r²SCAN+rVV10 single point (28 atoms, 108 k-points, spin-polarised): 54 s on 16 vCPUs (AMD EPYC).", "Together these used 22 vCPU-minutes."]}}